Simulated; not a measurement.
{"film": "amorphous In–Ga–Zn oxide (In:Ga:Zn = 3:1:2)", "defect": "one added H", "series": "Added H atoms in amorphous In–Ga–Zn oxide (In:Ga:Zn = 3:1:2), from site to site", "method": "Plane-wave PAW DFT in our DFT code, at the one k-point (¼, ¼, ¼) and at the film's own fixed lattice. r²SCAN found the structures, with the middle of a smooth cutoff at 330 eV in the searches and then at 540 eV. HSE06, DD-PBE0 and HISS are single points at those structures, at 510 eV. DD-PBE0 has 1/ε∞ = 0.26 of exact exchange, by the film's calculated ε∞, and HISS is a double range-separated hybrid. An even number of electrons was relaxed without spin, and then tested for a lower magnetic state in r²SCAN, but in the hybrids only at saddles with a narrow gap. \"HSE06, relaxed\" is no single point, but has each structure converged again in HSE06. At each charge DFT relaxed starting structures about the site, and for a full shell that stayed there a learned potential proposed more. The lowest form at the site was taken, which needn't be the lowest in the cell. Where hops were searched, it then settled, step by step, into any lower minimum that it reaches with its electrons kept, either over less than 0.2 eV or, if that minimum is no hop away, by a way no higher than its lowest hop. Values are for the settled form unless they say otherwise. H was searched throughout one sphere, of radius 3.5 Å about an O, so its forms lie at different places. At +1 it's a hydroxyl. At −1 it was searched as H⁻ on metal, and separately as a hydroxyl beside two electrons that metals trap within 4.2 Å of the H, and a level takes the lower of those in each method unless it says otherwise. That second search mostly began by drawing two metals together as the O between them made way. It had no learned potential, hops or settling, so how fast its form arises is unknown, and charge 0 wasn't started from it. A hop moves an O or H by over 1.5 Å to another site, or changes what an H is bonded to. It keeps any trapped electrons at every minimum and saddle on its way, and in r²SCAN has a barrier back of at least 0.15 eV. Its barrier is r²SCAN's highest saddle over the start, with no zero-point energy or correction for images. Where it has several, those within 0.1 eV of that one were tested too, and some lower ones, as where its prefactor is large. Its rate adds the waiting time over any of them that lengthens the wait by a quarter or more in some method. An untested one may still be the slowest. A rate is along that one way, and counts no time in any minimum but the start. A hop's end may fall further. A single hop may be undone, so these aren't the activation energies of diffusion. Climbing-image nudged elastic bands (NEBs) ran towards the likeliest neighbouring minima. A saddle was sought at each hump, and any that converged was relaxed down both sides, until saddles, or NEBs with no hump, joined the two ends, or a few rounds had run. The lowest hops found are given, with each sort of end in turn. Rates are from harmonic transition-state theory with quantum modes and no thermal expansion, times Skodje and Truhlar's tunnelling factor for a parabolic barrier. A prefactor is one saddle's rate divided by exp(−barrier/kT), so it includes the zero-point energy, which the barrier leaves out. Every method's rate has r²SCAN's prefactor, in which any other mode within 15 cm⁻¹ of zero counts as 15. The modes are the whole cell's, at the lower cutoff. Structures and charges are r²SCAN's. In, Ga and Zn count as bonded to O within 2.65, 2.35 and 2.5 Å, and to H within 2.45, 2.2 and 2.25. A bond to O is broken or made if it passes that by 0.15 Å on both sides. Coordinates are in Å from the O, the vacant site, the H or the middle of two H.", "film's_making": "The film is modelled by 7 cubic, periodic and stoichiometric cells of 168 atoms, with no surface and no hydrogen of their own. A learned potential cooled each from a melt, at 10 K/ps from 1,900 to 700 K, at no pressure. 1 more of this film's cells was dropped for beginning to crystallise. r²SCAN relaxed the cells to zero pressure, though a cube keeps a shear stress of about 1 GPa, and aged them: it put a vacancy (neutral, and +2) or a proton at each O, or a hydride beside each metal atom, relaxed, undid that and relaxed again, and kept any form that was over 0.04 eV lower with no O–O or metal–metal bond. A wider search can still find lower ones. A sputtered or ALD film isn't made so, and its structure may differ.", "known_errors": "At 34 sites r²SCAN's search was repeated with twice the effort and another seed. Of their 50 lowest barriers, 37 stayed within 0.05 eV. The rest moved by a median of 24%, and three several-fold, mostly as the defect began in another form. At the full cutoff and with opposite finite differences, 12 hops' r²SCAN prefactors moved by 0.08 of a decade (root mean square; 20%), but the harmonic approximation itself wasn't tested. Converged again in cells eight times as large, in r²SCAN at the lower cutoff, 61 barriers moved by 0.10 eV (root mean square; 12% of their mean), and most where the defect rearranges the film widely. Nine more had saddles whose filled level lay over r²SCAN's conduction edge or within 0.3 eV of it, and at least four of those ionised. Even with their electrons kept at the defect, the nine fell by 25% on average (17% in HSE06 at those structures), and two by over 75%. At the same structures, 31 r²SCAN barriers differed in VASP by 0.05 eV (root mean square; 6%). Against the RPA at the same structures, 36 barriers of defects with H were on average 12% lower in r²SCAN, and 7 to 8% in HSE06 and DD-PBE0, while HISS's scattered by 12%. For 24 of bare vacancies, the root mean square difference was 5% in HSE06 and DD-PBE0, 10% in r²SCAN and 14% in HISS. ", "lab_check": "We found no measurement of single hops in a film, or of H⁻'s, so only H⁺'s long-range diffusion was tested. For H⁺ in crystalline In₂O₃, HSE06's diffusivity at 450 °C was 6 times the measured one, within our bar of 30 times, but its activation energy was 44% (0.21 eV) too high, which misses our bar of 25%. In amorphous InGaZnO₄, HSE06's diffusivity (a geometric mean of eight cells) was off from four measured ones by a factor of 12 (from the logarithms' root mean square), within the bar of 30, being about 12 times too low at 100 °C and 19 times too high at 400. Its activation energy was 54% (0.44 eV) over the slope through those four, which misses the bar of 25%, and the other methods' were 46 to 68% over. The search was widened after the first comparison, in which HSE06 had a factor of 14 and 61%. The four are from one study, by way of a later paper's figure, of films rich in H whose ratio we took to be 1:1:1, and don't lie on one line: deuterium's slope up to 200 °C is 0.89 eV, and H's from 300 °C is 1.29. In crystalline ZnO, where we set no bar as measured slopes disagree, HSE06's diffusivity at 300 °C was about 85 times two measured ones, which traps may lower. Models of films' anneals and transistors' drift that were built on like calculations have missed their tests against measurements.", "cell": {"atoms": "In36 Ga12 Zn24 O96", "side_Å": 12.97, "film's_density_g/cm³": 6.19}, "site": "cell 1, site 101, an O that was chosen at random, apart from its cell's others", "charges": [{"charge": "+1", "start": {"hydrogen_is": "a hydroxyl", "hydrogen": [{"nearest_O_Å": 0.973, "next_O_Å": 2.07, "between_those_O_Å": 2.98, "nearest_O's_metals": "In at 2.13 Å (5 O), In at 2.16 Å (6 O)", "Bader_charge_e": 0.6}]}, "search": "13 relaxations at neighbouring places, 23 NEBs and 32 saddles", "hops": [{"hop": "the proton moves to another O", "saddles_on_the_way": 1, "H_moves_Å": [1.62], "film's_change": {"furthest_move": "O by 0.47 Å", "bonds_broken": "1 Zn–O", "bonds_made": "1 Ga–O"}, "saddle": {"its_unstable_mode_moves_most": "H", "hydrogen": [{"nearest_O_Å": 1.148, "next_O_Å": 1.31, "between_those_O_Å": 2.38, "nearest_O's_metals": "Ga at 1.89 Å (4 O), In at 2.16 Å (5 O), In at 2.44 Å (6 O)", "Bader_charge_e": 0.62}], "atoms_within_3.5_Å_of_the_moving_H_xyz": "H 0.00 0.00 0.00; O 0.86 0.43 -0.63; O -1.05 0.16 0.77; Ga 0.46 1.94 0.44; In -2.56 -0.49 -0.49; In 0.33 0.23 -2.72; O -1.33 -0.95 -2.26; O 0.46 1.86 2.28; In 2.84 -0.97 -0.93; In -1.42 0.80 2.73; O 0.46 -2.53 1.89; O -0.56 3.31 -0.29; O 1.80 -1.38 -2.64", "imaginary_wavenumber_cm⁻¹": 745}, "end": {"hydrogen_is": "a hydroxyl", "hydrogen": [{"nearest_O_Å": 0.979, "next_O_Å": 1.94, "between_those_O_Å": 2.56, "nearest_O's_metals": "Ga at 1.96 Å (5 O), In at 2.22 Å (5 O), In at 2.45 Å (6 O)", "Bader_charge_e": 0.6}]}, "end_over_the_start_eV": {"r²SCAN": 0.43, "HSE06": 0.42, "DD-PBE0": 0.43, "HISS": 0.47, "HSE06, relaxed": 0.42}, "barrier_eV": {"r²SCAN": 0.65, "HSE06": 0.64, "DD-PBE0": 0.65, "HISS": 0.73, "HSE06, relaxed": 0.64}, "barrier's_range_across_methods": {"eV": 0.09, "percent_of_their_mean": 13}, "zero-point_change_eV": -0.12, "rates": {"100 °C": {"prefactor_THz": 200.0, "log10_of_the_rate_per_second": {"r²SCAN": 5.5, "HSE06": 5.6, "DD-PBE0": 5.5, "HISS": 4.5, "HSE06, relaxed": 5.7}, "range_in_decades": 1.2, "H's_rate_over_D's": 4.0}, "250 °C": {"prefactor_THz": 64.0, "log10_of_the_rate_per_second": {"r²SCAN": 7.5, "HSE06": 7.6, "DD-PBE0": 7.5, "HISS": 6.8, "HSE06, relaxed": 7.7}, "range_in_decades": 0.9, "H's_rate_over_D's": 2.7}, "400 °C": {"prefactor_THz": 35.0, "log10_of_the_rate_per_second": {"r²SCAN": 8.7, "HSE06": 8.7, "DD-PBE0": 8.7, "HISS": 8.1, "HSE06, relaxed": 8.8}, "range_in_decades": 0.7, "H's_rate_over_D's": 2.2}}}, {"hop": "the proton moves to another O", "saddles_on_the_way": 1, "H_moves_Å": [1.12], "film's_change": {"furthest_move": "Ga by 0.84 Å", "move_over_0.5_Å": "1 Ga and 1 O", "bonds_broken": "1 In–O and 1 Ga–O", "bonds_made": "1 In–O and 2 Ga–O"}, "saddle": {"its_unstable_mode_moves_most": "H", "hydrogen": [{"nearest_O_Å": 1.144, "next_O_Å": 1.35, "between_those_O_Å": 2.47, "nearest_O's_metals": "Ga at 1.88 Å (4 O), In at 2.09 Å (5 O)", "Bader_charge_e": 0.63}], "atoms_within_3.5_Å_of_the_moving_H_xyz": "H 0.00 0.00 0.00; O 0.38 -1.01 0.38; O -0.73 1.09 -0.32; In -1.34 -2.17 0.16; Ga 1.93 -2.03 0.09; In -1.21 2.06 1.48; In -2.26 0.79 -1.71; O -0.24 0.75 2.96; O -2.32 -1.31 -1.51; Ga 1.25 -0.36 3.04; O 3.18 -0.79 -0.49; O 2.63 0.22 2.05; O 0.57 3.18 0.93; Ga 0.65 3.20 -0.92; O 1.42 2.18 -2.23", "imaginary_wavenumber_cm⁻¹": 648}, "end": {"hydrogen_is": "a hydroxyl", "hydrogen": [{"nearest_O_Å": 0.979, "next_O_Å": 2.14, "between_those_O_Å": 3.03, "nearest_O's_metals": "Ga at 1.91 Å (4 O), In at 2.14 Å (5 O)", "Bader_charge_e": 0.62}]}, "end_over_the_start_eV": {"r²SCAN": 0.58, "HSE06": 0.65, "DD-PBE0": 0.66, "HISS": 0.8, "HSE06, relaxed": 0.65}, "barrier_eV": {"r²SCAN": 0.81, "HSE06": 0.9, "DD-PBE0": 0.92, "HISS": 1.12, "HSE06, relaxed": 0.89}, "barrier's_range_across_methods": {"eV": 0.31, "percent_of_their_mean": 34}, "zero-point_change_eV": -0.17, "rates": {"100 °C": {"prefactor_THz": 3000.0, "log10_of_the_rate_per_second": {"r²SCAN": 4.6, "HSE06": 3.4, "DD-PBE0": 3.1, "HISS": 0.4, "HSE06, relaxed": 3.5}, "range_in_decades": 4.2, "H's_rate_over_D's": 3.8}, "250 °C": {"prefactor_THz": 820.0, "log10_of_the_rate_per_second": {"r²SCAN": 7.1, "HSE06": 6.3, "DD-PBE0": 6.1, "HISS": 4.1, "HSE06, relaxed": 6.3}, "range_in_decades": 3.0, "H's_rate_over_D's": 2.6}, "400 °C": {"prefactor_THz": 420.0, "log10_of_the_rate_per_second": {"r²SCAN": 8.6, "HSE06": 7.9, "DD-PBE0": 7.8, "HISS": 6.2, "HSE06, relaxed": 8.0}, "range_in_decades": 2.3, "H's_rate_over_D's": 2.2}}}, {"hop": "the proton moves to another O", "saddles_on_the_way": 1, "H_moves_Å": [1.0], "film's_change": {"furthest_move": "O by 1.16 Å", "move_over_0.5_Å": "4 O, 1 Zn and 2 In", "bonds_broken": "1 In–O and 1 Ga–O", "bonds_made": "3 In–O and 1 Zn–O"}, "saddle": {"its_unstable_mode_moves_most": "H", "hydrogen": [{"nearest_O_Å": 1.193, "next_O_Å": 1.26, "between_those_O_Å": 2.37, "nearest_O's_metals": "Ga at 1.80 Å (4 O), In at 2.18 Å (6 O)", "Bader_charge_e": 0.6}], "atoms_within_3.5_Å_of_the_moving_H_xyz": "H 0.00 0.00 0.00; O 0.61 0.97 0.35; O -1.06 -0.68 0.02; In -1.20 0.83 1.56; Ga 0.95 2.01 -1.08; O 0.88 -2.47 0.66; In -2.20 -0.47 -1.72; O -0.09 -0.51 2.87; Ga 1.21 -1.75 2.33; O 1.80 1.05 -2.37; In -1.10 -3.05 0.16; O -1.91 2.78 0.73", "imaginary_wavenumber_cm⁻¹": 989}, "end": {"hydrogen_is": "a hydroxyl", "hydrogen": [{"nearest_O_Å": 0.977, "next_O_Å": 2.06, "between_those_O_Å": 2.67, "nearest_O's_metals": "Ga at 1.87 Å (4 O), In at 2.22 Å (6 O)", "Bader_charge_e": 0.6}]}, "end_over_the_start_eV": {"r²SCAN": 0.83, "HSE06": 0.95, "DD-PBE0": 0.96, "HISS": 1.1, "HSE06, relaxed": 0.92}, "barrier_eV": {"r²SCAN": 1.05, "HSE06": 1.09, "DD-PBE0": 1.1, "HISS": 1.18, "HSE06, relaxed": 1.09}, "barrier's_range_across_methods": {"eV": 0.14, "percent_of_their_mean": 12}, "zero-point_change_eV": -0.11, "rates": {"100 °C": {"prefactor_THz": 560.0, "log10_of_the_rate_per_second": {"r²SCAN": 0.6, "HSE06": 0.0, "DD-PBE0": -0.1, "HISS": -1.2, "HSE06, relaxed": 0.1}, "range_in_decades": 1.8, "H's_rate_over_D's": 4.5}, "250 °C": {"prefactor_THz": 180.0, "log10_of_the_rate_per_second": {"r²SCAN": 4.2, "HSE06": 3.7, "DD-PBE0": 3.6, "HISS": 2.8, "HSE06, relaxed": 3.8}, "range_in_decades": 1.3, "H's_rate_over_D's": 3.0}, "400 °C": {"prefactor_THz": 96.0, "log10_of_the_rate_per_second": {"r²SCAN": 6.1, "HSE06": 5.8, "DD-PBE0": 5.7, "HISS": 5.1, "HSE06, relaxed": 5.8}, "range_in_decades": 1.0, "H's_rate_over_D's": 2.4}}}]}, {"charge": "−1", "start": {"hydrogen_is": "H on metal", "hydrogen": [{"nearest_O_Å": 2.527, "its_metals": "In at 1.74 Å (4 O)", "Bader_charge_e": -0.37}]}, "search": "22 relaxations at neighbouring places, 15 NEBs and 20 saddles", "ionising": "It can give electrons to the conduction band, as it becomes a hydroxyl. In r²SCAN the lowest such way found has its top 0.81 eV over the start. That is only an upper bound, and has no rate, since the band lies well over its true edge at this k-point.", "hops": [{"hop": "H moves among the metals", "saddles_on_the_way": 1, "H_moves_Å": [3.13], "film's_change": {"furthest_move": "In by 1.16 Å", "move_over_0.5_Å": "1 In and 1 Zn", "bonds_broken": "2 In–O and 2 Zn–O", "bonds_made": "1 In–O"}, "saddle": {"its_unstable_mode_moves_most": "H", "hydrogen": [{"nearest_O_Å": 2.371, "its_metals": "In at 1.74 Å (4 O)", "Bader_charge_e": -0.35}], "atoms_within_3.5_Å_of_the_moving_H_xyz": "H 0.00 0.00 0.00; In 0.94 1.46 0.07; O -0.23 -1.99 1.27; O -0.02 1.72 -1.87; O 1.44 0.49 2.15; O -1.55 -1.37 -1.72; Ga 0.21 -0.80 2.58; Zn 0.20 -1.24 -2.66; In -1.73 -2.57 0.02; O -1.33 0.20 2.98; O 1.19 -2.67 -1.54; In 1.47 -2.98 0.61; O 2.85 1.49 -1.20", "imaginary_wavenumber_cm⁻¹": 218}, "end": {"hydrogen_is": "H on metal", "hydrogen": [{"nearest_O_Å": 2.558, "its_metals": "Zn at 1.71 Å (4 O), In at 1.88 Å (4 O)", "Bader_charge_e": -0.44}]}, "end_over_the_start_eV": {"r²SCAN": -0.13, "HSE06": -0.1, "DD-PBE0": -0.1, "HISS": -0.08, "HSE06, relaxed": -0.09}, "barrier_eV": {"r²SCAN": 0.34, "HSE06": 0.35, "DD-PBE0": 0.35, "HISS": 0.37, "HSE06, relaxed": 0.35}, "barrier's_range_across_methods": {"eV": 0.03, "percent_of_their_mean": 9}, "zero-point_change_eV": -0.01, "rates": {"100 °C": {"prefactor_THz": 3.5, "log10_of_the_rate_per_second": {"r²SCAN": 8.0, "HSE06": 7.8, "DD-PBE0": 7.8, "HISS": 7.5, "HSE06, relaxed": 7.8}, "range_in_decades": 0.4, "H's_rate_over_D's": 1.3}, "250 °C": {"prefactor_THz": 3.4, "log10_of_the_rate_per_second": {"r²SCAN": 9.3, "HSE06": 9.1, "DD-PBE0": 9.1, "HISS": 9.0, "HSE06, relaxed": 9.2}, "range_in_decades": 0.3, "H's_rate_over_D's": 1.3}, "400 °C": {"prefactor_THz": 3.4, "log10_of_the_rate_per_second": {"r²SCAN": 10.0, "HSE06": 9.9, "DD-PBE0": 9.9, "HISS": 9.8, "HSE06, relaxed": 9.9}, "range_in_decades": 0.2, "H's_rate_over_D's": 1.3}}}, {"hop": "H moves among the metals", "saddles_on_the_way": 1, "H_moves_Å": [2.22], "film's_change": {"furthest_move": "In by 0.94 Å", "move_over_0.5_Å": "2 In, 2 O and 1 Zn", "bonds_broken": "1 In–O and 1 Zn–O", "bonds_made": "2 In–O and 1 Zn–O"}, "saddle": {"its_unstable_mode_moves_most": "H", "hydrogen": [{"nearest_O_Å": 2.527, "its_metals": "In at 2.11 Å (4 O), In at 2.33 Å (4 O)", "Bader_charge_e": -0.46}], "atoms_within_3.5_Å_of_the_moving_H_xyz": "H 0.00 0.00 0.00; In -1.01 -0.19 -1.84; In 1.92 1.30 0.27; O 1.43 1.13 -1.75; O 0.09 -2.04 -1.79; O -1.67 1.74 -1.34; O -2.71 -0.05 0.90; O 1.31 -2.33 1.11; O 0.16 -0.12 2.97; In -0.24 -3.09 0.02; In -1.71 -0.96 2.49; Ga 1.61 -1.20 2.49; O 2.75 0.12 1.87; In 0.04 2.87 -1.74; O 0.90 3.27 0.11; In -2.78 2.02 0.51", "imaginary_wavenumber_cm⁻¹": 377}, "end": {"hydrogen_is": "H on metal", "hydrogen": [{"nearest_O_Å": 2.363, "its_metals": "In at 1.80 Å (4 O), In at 2.12 Å (5 O)", "Bader_charge_e": -0.4}]}, "end_over_the_start_eV": {"r²SCAN": -0.27, "HSE06": -0.26, "DD-PBE0": -0.26, "HISS": -0.21, "HSE06, relaxed": -0.25}, "barrier_eV": {"r²SCAN": 0.55, "HSE06": 0.62, "DD-PBE0": 0.64, "HISS": 0.8, "HSE06, relaxed": 0.63}, "barrier's_range_across_methods": {"eV": 0.25, "percent_of_their_mean": 38}, "zero-point_change_eV": -0.08, "rates": {"100 °C": {"prefactor_THz": 130.0, "log10_of_the_rate_per_second": {"r²SCAN": 6.6, "HSE06": 5.7, "DD-PBE0": 5.5, "HISS": 3.3, "HSE06, relaxed": 5.7}, "range_in_decades": 3.4, "H's_rate_over_D's": 1.9}, "250 °C": {"prefactor_THz": 72.0, "log10_of_the_rate_per_second": {"r²SCAN": 8.5, "HSE06": 7.9, "DD-PBE0": 7.7, "HISS": 6.1, "HSE06, relaxed": 7.8}, "range_in_decades": 2.4, "H's_rate_over_D's": 1.6}, "400 °C": {"prefactor_THz": 55.0, "log10_of_the_rate_per_second": {"r²SCAN": 9.6, "HSE06": 9.1, "DD-PBE0": 9.0, "HISS": 7.7, "HSE06, relaxed": 9.0}, "range_in_decades": 1.9, "H's_rate_over_D's": 1.5}}}]}], "note_on_the_runs": "A run of rough relaxations has up to four, with the time of all and the steps of the longest.", "run_times": ["rough r²SCAN relaxations of a search, in our DFT code, 10 runs (169 atoms): 104 to 534 s each on 8 vCPUs (AMD EPYC).", "rough r²SCAN bands, with their saddles and descents, in our DFT code, 38 runs (169 atoms): 313 to 1,975 s each on 8 vCPUs (AMD EPYC, Intel Xeon).", "r²SCAN saddle search and single point, in our DFT code, 6 runs (169 atoms): 219 to 348 s each on 8 vCPUs (AMD EPYC).", "single points in HSE06, DD-PBE0, HISS, with the search for lower states, in our DFT code, 10 runs (169 atoms): 38 to 54 s each on one H200.", "HSE06 saddle search and single point, in our DFT code, 5 runs (169 atoms): 28 to 43 s each on one H200.", "r²SCAN relaxation and single point, in our DFT code, 5 runs (169 atoms): 177 to 351 s each on 8 vCPUs (AMD EPYC).", "HSE06 relaxation and single point, in our DFT code, 5 runs (169 atoms): 22 to 27 s each on one H200.", "the whole cell's rough r²SCAN force constants, by finite differences, in our DFT code, 7 runs (169 atoms): 185 to 224 s each on one H200."]}